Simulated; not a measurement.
{"formula": "HfZrO4", "space_group": "P-1", "property": "a dopant's or impurity's charge states, levels and formation energy", "of": {"defect": "interstitial Li"}, "series": ["Guests between the atoms in HfZrO4 (P-1)", "Li between the atoms in different crystals"], "results": {"r²SCAN": {"method": {"name": "r²SCAN supercell at one k-point, searched from several starting structures in PBEsol, corrected for its size, and set against HSE06's band edges, with the energies of the states that are stable or nearly so from a larger supercell of 144 atoms", "program": "VASP 6.6.1 for the supercells and the alignment of the band edges, and our DFT code for the host's permittivities, gap in HSE06 and competing phases, with our own scripts for the search, the relaxations and the size correction", "known_error": "As it's run here, against 10 measured levels of interstitials (all in Si or Ge), this method was 0.08 eV off on average, or 7% of the gap (18% at worst), where guessing mid-gap is 27% off. Any that it didn't find in the gap (2) count as at its edge. That passed our mark. The tests of the method as it's run here weren't blind: the calculation, and our rules for which values count, were refined after results on those cases had been seen, though nothing was fitted to them. Formation energies were checked only for 8 interstitial 3d metals in Si, and were 0.43 eV (16%) from measured ones on average, and mostly too low.", "formation_energies": "They are VASP's, all shifted by under 0.01 eV, which is our DFT code's difference from it on single points at a charge of +1, each with its own elements. That is because VASP's PAW files here are lighter."}, "values": {"host_band_gap_in_HSE06_eV": 5.38, "stable_charges": [1, 0], "further_charges_may_be_stable": true, "transition_levels": [{"charges": "+1/0", "rests_on": "the carrier's orbital in the distorted cell without it, which avoids self-interaction", "above_valence_band_eV": 4.88, "below_conduction_band_eV": 0.5, "kind": "electron localised at the defect"}], "formation_energy_with_fermi_level_at_valence_band_top_eV": {"+1": -3.25, "0": 1.63}, "formation_energy_with_fermi_level_in_mid_gap_eV": -0.56, "growth_for_these_energies": {"favours_the_defect": "most", "chemical_potentials_from_elements_at_0_K_eV": {"Li": -0.61}, "in_equilibrium_with": ["solid ZrO (structure by analogy)", "solid Li₂HfO₃ from the Materials Project", "solid ZrO₂ from the Materials Project", "solid HfO₂ from the Materials Project"]}, "unpaired_electrons": {"+1": 0, "0": 1}, "capture_of_a_carrier": {"charge_before": 0, "captures": "hole", "zero_phonon_line_eV": 4.88, "relaxation_energy_eV": 0.66, "mean_phonon_energy_meV": 70, "huang_rhys_factor": 9.5, "classical_barrier_to_nonradiative_capture_eV": 6.69, "emission_peak_if_radiative_eV": 4.22, "emission_width_at_300_K_eV": 0.54}}, "bader_charges": {"method": "Bader's partition of r²SCAN's density in our DFT code, on VASP's structures and spins, in units of e. They are usually much smaller than formal charges.", "by_the_cell's_charge": {"+1": {"guest": 0.87, "nearest_neighbours": [{"element": "O", "count": 5, "mean_charge": -1.38, "in_the_perfect_crystal": -1.34}]}}}, "second_code": {"method": "Our DFT code repeated the stable states in r²SCAN as single points on VASP's structures and spins, with its own PAW files and its own energies of the elements. It then searched each for a lower electronic state, with the spin free and the atoms held. The structures, the band edges, any change in a larger supercell and any hydrogen-like estimate are taken from the first calculation, so those aren't checked. For a localised carrier only the closed shell at its structure was repeated, since its energy is taken from that.", "levels_above_valence_band": {"(+1/0)": {"VASP_eV": 4.88, "dft_eV": 4.89, "difference_as_percent_of_the_gap": 0.2}}, "formation_energy_from_the_elements_in_mid_gap": {"VASP_eV": -1.17, "dft_eV": -1.17, "difference_as_percent": -0.2}, "search_by_charge": {"+1": "It found no state more than 0.05 eV lower."}}}, "HSE06": {"method": {"name": "HSE06 supercell at one k-point, with the atoms relaxed from where r²SCAN left them after a search in PBEsol, and corrected for its size, with r²SCAN's changes of energy in a larger supercell of 144 atoms", "program": "Our DFT code, after the semilocal runs in VASP 6.6.1, with our own scripts for the search, the relaxations and the size correction", "known_error": "As it's run here, against 9 measured levels of interstitials (all in Si or Ge), this method was 0.13 eV off on average, or 12% of the gap (28% at worst), where guessing mid-gap is 26% off. Any that it didn't find in the gap (2) count as at its edge. That missed our pass mark, since it lacked over a fifth of the levels. It gave no value for 1 more. The tests of the method as it's run here weren't blind: the calculation, and our rules for which values count, were refined after results on those cases had been seen, though nothing was fitted to them."}, "values": {"host_band_gap_eV": 5.45, "stable_charges": [1, 0], "further_charges_may_be_stable": true, "transition_levels": [{"charges": "+1/0", "above_valence_band_eV": 5.16, "below_conduction_band_eV": 0.29}], "capture_of_a_carrier": {"charge_before": 0, "captures": "hole", "zero_phonon_line_eV": 5.16, "relaxation_energy_eV": 0.91, "mean_phonon_energy_meV": null, "huang_rhys_factor": null, "classical_barrier_to_nonradiative_capture_eV": null, "emission_peak_if_radiative_eV": 4.25, "emission_width_at_300_K_eV": 0.62}}}, "DD-RSH-CAM": {"method": {"name": "DD-RSH-CAM supercell at one k-point, with the atoms relaxed from where r²SCAN left them after a search in PBEsol, and corrected for its size, with r²SCAN's changes of energy in a larger supercell of 144 atoms", "program": "Our DFT code, after the semilocal runs in VASP 6.6.1, with our own scripts for the search, the relaxations and the size correction", "known_error": "As it's run here, against 9 measured levels of interstitials (all in Si or Ge), this method was 0.23 eV off on average, or 20% of the gap (54% at worst), and mostly too high, where guessing mid-gap is 26% off. Any that it didn't find in the gap (2) count as at its edge. That missed our pass mark, since it lacked over a fifth of the levels. It gave no value for 1 more. The tests of the method as it's run here weren't blind: the calculation, and our rules for which values count, were refined after results on those cases had been seen, though nothing was fitted to them."}, "values": {"host_band_gap_eV": 6.53, "stable_charges": [1, 0], "further_charges_may_be_stable": true, "transition_levels": [{"charges": "+1/0", "above_valence_band_eV": 5.89, "below_conduction_band_eV": 0.63}], "capture_of_a_carrier": {"charge_before": 0, "captures": "hole", "zero_phonon_line_eV": 5.89, "relaxation_energy_eV": 0.99, "mean_phonon_energy_meV": null, "huang_rhys_factor": null, "classical_barrier_to_nonradiative_capture_eV": null, "emission_peak_if_radiative_eV": 4.9, "emission_width_at_300_K_eV": 0.66}}}}, "agreement": "The functionals r²SCAN, HSE06 and DD-RSH-CAM agree that this defect can turn positive (a donor level), and that it is stable at a charge of +1 and 0. A level counts here however deep it is, and needn't dope the crystal. Further charges may be stable in each. The one level that can be compared is (+1/0): r²SCAN, HSE06 and DD-RSH-CAM put it 91%, 95% and 90% of the way up their gaps, and differ by 5% of the gap. These results aren't independent: the hybrids start from r²SCAN's structures and spins, or from each other's, and try no other charge, and r²SCAN takes HSE06's band edges.", "formation_energy_from_the_elements_in_mid_gap": {"about": "The guest comes from its element at 0 K, and any atom that it replaces returns to its own, so no compound limits their chemical potentials. The Fermi level is in the middle of HSE06's gap, and each method has its own lowest charge there. The elements have r²SCAN's structures and magnetic orders in each method, but for weak moments and moves worth under 0.05 eV, and any change that r²SCAN found in a larger supercell is added in each. Unless it's noted otherwise, the r²SCAN and rev-vdW-DF2 values are VASP's, shifted by our DFT code's difference from it on single points in r²SCAN. The HSE06 value comes from the same code and supercells as its levels, with no dispersion forces. The rev-vdW-DF2 value comes from single points in VASP on r²SCAN's structures and spins, at each charge within 0.5 eV of the lowest in r²SCAN. HSE06's and rev-vdW-DF2's formation energies haven't been checked against measurements.", "r²SCAN": {"program": "VASP, shifted towards our DFT code", "charge": 1, "energy_eV": -1.17}, "HSE06": {"program": "our DFT code", "charge": 1, "energy_eV": -1.12, "by_charge_with_fermi_level_at_valence_band_top_eV": {"+1": -3.85, "0": 1.32}}, "rev-vdW-DF2": {"program": "VASP, shifted towards our DFT code", "charge": 1, "energy_eV": -1.11}, "agreement": {"on_the_sign": "they agree", "spread_eV": 0.06, "spread_as_percent_of_the_mean_size": 5}}, "explaining_quantities": {"about": "These are for the first supercell, and the charges that came out stable, except those whose energy is only an estimate. Each functional relaxes from the last one's structure, and stops once it's predicted to gain under 8 meV more (16 in r²SCAN, after its first step), so distances may be a few hundredths of an Å off its own minimum, or still the last one's. One k-point can split bonds that should be equal, by as much as 6% for a soft centre in a narrow gap, and so a splitting of that size doesn't show a real distortion. A guest's move off its site may be false too. Orbitals are Kohn–Sham ones at the supercell's one k-point, which misses the band edges, and count from that functional's own valence-band top with no correction for the cell's charge, so they aren't transition levels. The nearest atoms needn't all be bonded.", "host_band_edges_on_r²SCAN's_structure_with_the_mean_potentials_aligned": {"r²SCAN": {"valence_band_top_eV": 0.0, "conduction_band_bottom_eV": 4.29}, "HSE06": {"valence_band_top_eV": -0.7, "conduction_band_bottom_eV": 4.68}}, "host_static_permittivity_in_r²SCAN_principal_values": [15.5, 19.6, 21.4], "r²SCAN": {"moments_and_shares": "within VASP's atomic spheres", "by_charge": {"+1": {"no_atom_moved_in_this_functional": true, "nearest_atoms_Å": {"O": [1.83, 1.9, 2.08, 2.11, 2.12]}, "largest_move_of_a_host_atom_Å": 0.2, "the_cell's_moment_μB": 0, "highest_filled_orbital": {"eV": -0.1, "percent_on_the_guest": 0}, "lowest_empty_orbital": {"eV": 4.45, "percent_on_the_guest": 0}}, "0": {"nearest_atoms_Å": {"O": [1.83, 1.87, 1.95, 2.13, 2.19]}, "largest_move_of_a_host_atom_Å": 0.22, "percent_of_the_trapped_carrier_on_the_guest": 0}}}, "HSE06": {"moments_and_shares": "Hirshfeld's and Voronoi's, in our DFT code", "by_charge": {"+1": {"nearest_atoms_Å": {"O": [1.82, 1.9, 2.09, 2.1, 2.13]}, "largest_move_of_a_host_atom_Å": 0.2, "the_cell's_moment_μB": 0, "highest_filled_orbital": {"eV": -0.09, "percent_on_the_guest": 0}, "lowest_empty_orbital": {"eV": 5.63, "percent_on_the_guest": 1}}, "0": {"nearest_atoms_Å": {"O": [1.84, 1.92, 2.01, 2.06, 2.24]}, "largest_move_of_a_host_atom_Å": 0.27, "the_cell's_moment_μB": 1, "moment_on_the_guest_μB": 0.01, "highest_filled_orbital": {"eV": 4.49, "percent_on_the_guest": 3}, "lowest_empty_orbital": {"eV": 5.63, "percent_on_the_guest": 2}}, "-1": {"is_settled": false, "nearest_atoms_Å": {"O": [1.83, 1.83, 1.99, 2.0]}, "largest_move_of_a_host_atom_Å": 0.34, "the_cell's_moment_μB": 0, "highest_filled_orbital": {"eV": 4.51, "percent_on_the_guest": 12}, "lowest_empty_orbital": {"eV": 5.67, "percent_on_the_guest": 0}}}}, "DD-RSH-CAM": {"moments_and_shares": "Hirshfeld's and Voronoi's, in our DFT code", "by_charge": {"+1": {"nearest_atoms_Å": {"O": [1.78, 1.93, 2.07, 2.11, 2.14]}, "largest_move_of_a_host_atom_Å": 0.2, "the_cell's_moment_μB": 0, "highest_filled_orbital": {"eV": -0.1, "percent_on_the_guest": 0}, "lowest_empty_orbital": {"eV": 6.71, "percent_on_the_guest": 1}}, "0": {"nearest_atoms_Å": {"O": [1.82, 1.95, 2.02, 2.03, 2.26]}, "largest_move_of_a_host_atom_Å": 0.27, "the_cell's_moment_μB": 1, "moment_on_the_guest_μB": 0.02, "highest_filled_orbital": {"eV": 4.83, "percent_on_the_guest": 3}, "lowest_empty_orbital": {"eV": 6.71, "percent_on_the_guest": 2}}, "-1": {"is_settled": false, "nearest_atoms_Å": {"O": [1.82, 1.82, 1.97, 2.02]}, "largest_move_of_a_host_atom_Å": 0.35, "the_cell's_moment_μB": 0, "highest_filled_orbital": {"eV": 4.92, "percent_on_the_guest": 13}, "lowest_empty_orbital": {"eV": 6.75, "percent_on_the_guest": 0}}}}}, "structure": {"host": {"relaxed_in": "r²SCAN", "relaxed_by": "our DFT code", "cell": {"a": 5.133, "b": 5.204, "c": 5.312, "alpha": 89.89, "beta": 80.57, "gamma": 89.85}, "sites": [["Hf", "2i", 0.2229, 0.4587, 0.2084], ["Zr", "2i", 0.2246, 0.0427, 0.7095], ["O", "2i", 0.0505, 0.7554, 0.9784], ["O", "2i", 0.052, 0.7403, 0.4782], ["O", "2i", 0.4289, 0.167, 0.3435], ["O", "2i", 0.4318, 0.3345, 0.8447]], "starting_structure": "an ordered model of a disordered alloy, made by putting other elements into a structure from the Materials Project or the Crystallography Open Database and relaxing it with the learned potential PET-OMat"}, "defect_in_r²SCAN": {"supercell_vectors_Å": [[-6.006, 5.199, -5.218], [-6.042, -5.209, -5.214], [-3.35, 0.023, 10.493]], "the_16_nearest_atoms_from_the_guest_by_charge_Å": {"+1": [["O", -0.9, -1.47, -0.64], ["O", -0.32, 1.03, -1.56], ["O", -0.37, -0.59, 1.96], ["O", 0.16, 1.86, 0.99], ["O", 1.87, -0.95, 0.31], ["Hf", 1.45, 0.49, 1.87], ["Hf", -2.16, 0.03, -1.4], ["Zr", 0.87, -2.62, -0.92], ["O", 2.5, 1.5, 0.1], ["Zr", 0.91, 2.63, -0.9], ["O", 1.51, -1.1, -2.31], ["Zr", -1.6, -2.15, 1.31], ["O", -2.67, 1.46, 0.08], ["O", -3.19, -1.01, 0.31], ["Hf", 3.1, 0.03, -1.35], ["O", 0.12, -3.24, 1.0]], "0": [["O", -0.97, -1.44, -0.59], ["O", -0.36, 1.07, -1.49], ["O", 1.73, -0.87, 0.31], ["O", -0.42, -0.54, 2.02], ["O", 0.12, 1.92, 1.05], ["Hf", 1.42, 0.52, 1.91], ["Hf", -2.21, 0.08, -1.33], ["Zr", 0.86, -2.57, -0.84], ["O", 1.46, -1.04, -2.28], ["O", 2.46, 1.56, 0.16], ["Zr", 0.86, 2.68, -0.84], ["Zr", -1.64, -2.1, 1.36], ["O", -2.72, 1.51, 0.15], ["Hf", 3.04, 0.08, -1.3], ["O", 0.09, -3.17, 1.09], ["O", -3.25, -0.96, 0.37]]}}}, "notes": {"on all the methods": ["Charges from +1 to −1 were calculated, in a supercell of 72 atoms whose images lie 9.5 Å apart. There, at one mean-value k-point, away from Γ, VASP relaxed 88 defect structures with PBEsol, and then, with r²SCAN, the best at each charge that the defect held. A relaxation stops, often at its first step in the second functional, once it is predicted to gain under 4 meV more in the first or 8 meV in the second (16 after its first step), and that gain is counted. One that runs out of steps may have up to 50 meV left. The size correction (after Kumagai and Oba) uses a static permittivity of 16 to 21 by axis. Of the structures in PBEsol, 52 began from random places, at charges of +1, 0 and −1, and seven of these came to no usable end. An earlier best structure at each such charge was also relaxed further in PBEsol, towards a tolerance of 0.2 meV. Where PBEsol left other forms near the best there, the lowest few were relaxed in r²SCAN too. Last, four in PBEsol began from the best structure of a nearby charge. That stage found no clearly lower state that is counted.", "Only its likeliest places and some random ones were calculated, so a lower one may have been missed.", "A guest that takes a host atom's site, and leaves that atom between the others, can count as this defect too, but the search often misses such forms. The values aren't compared with those of the two as separate defects, which may cost less.", "Only the nearest neighbours are listed, so longer bonds may be left out.", "Every value leaves out spin–orbit coupling, which in r²SCAN hardly changes the host's gap.", "The host was relaxed with its symmetry kept. On a coarser k-mesh that both codes took, VASP's gap with the supercell's PAW files differs from our DFT code's in HSE06 by −0.027 eV (−0.5%), and in DD-RSH-CAM by −0.047 eV (−0.7%). The conduction-band bottom is set by our DFT code's gap, so depths below it from VASP's cells would change by as much against VASP's own.", "DD-RSH-CAM's share of exact exchange comes from the electronic permittivity in r²SCAN, and wasn't made self-consistent. Fitted to the screening in the random-phase approximation on r²SCAN's bands, its inverse range is 1.49 Å⁻¹.", "The search can still miss a lower structure. In 91 settled defects of a random sample, twelve further random starting structures at each charge that they held lowered the least energy at some Fermi level by over 0.1 eV in 11, in r²SCAN's first supercell. The median of those falls was 0.4 eV (17% of the gap), and the largest 1.9 eV. Counting unstable charges too, 27 of 424 states fell by over 0.1 eV. This record's search had one more round than was tested there, and how often that still misses a structure wasn't measured.", "To scale any error here, 0.1 eV is 1.9% of this crystal's gap in HSE06. The tests and other runs of ours that the methods' notes cite mostly used earlier builds of the programs."], "on r²SCAN": ["Aligned by the mean electrostatic potential, HSE06's valence-band top lies 0.70 eV below r²SCAN's, and its conduction-band bottom 0.39 eV above r²SCAN's, whose gap is 4.29 eV with the supercell's settings. Unless it is said below, a deep level stays put while those edges move, so its depth changes by that edge's shift.", "With r²SCAN, VASP also relaxed the states that are stable or nearly so in a larger supercell, of 144 atoms whose images lie 12.4 Å apart, and corrected them likewise. That changed their energies by −0.02 eV at +1 and +0.01 eV at 0 with the electron trapped. The results include those changes, while the structures and the relaxation that follows a capture are the first cell's. Any other charge takes the change of the nearest one that was repeated without a trapped carrier. Counting from the valence-band top, the first cell alone gave (+1/0) at 4.85 eV.", "At the level (+1/0) the electron is localised on a single Zr (one with 7 O neighbours). Its energy is taken from the orbital that it fills, in the distorted cell with that orbital empty, since r²SCAN would spread it out, and moves with the conduction-band bottom from r²SCAN to HSE06. It isn't known whether the defect can turn negative, since no starting structure put a second electron into the first one's distortion.", "At a charge of +1, it has 5 O at 1.83 to 2.12 Å. At a charge of 0 the defect has the localised electron. 47% of its orbital is on one Zr, with 14% on another Zr and 7% on one Hf nearby. The first Zr's 7 bonds to O, of 2.06 to 2.27 Å, change by between −0.01 and +0.07 Å.", "From its element at 0 K, whatever else that would form, it costs 0.61 eV less.", "At a charge of 0 the defect can capture a hole from the valence-band top, which frees 4.88 eV. The atoms then move, by 1.4 amu^½ Å in mass-weighted distance, and give 0.66 eV to phonons, so the emission peaks at 4.22 eV. Of that relaxation, 0.30 eV is the correction for the cell's size, mostly for the ions' polarisation beyond it. The motion and its forces are only those within the cell. By the forces that set off that motion, the phonons' mean energy is 70 meV, and so the Huang–Rhys factor is 9.5. That makes the band 0.51 eV wide at half its height in the cold, and 0.54 eV at 300 K. The two states' parabolas cross 6.7 eV up, which is the classical barrier to capture without light. Any error in HSE06's gap passes into these energies. Stiff modes rule the phonons' mean energy, so the Huang–Rhys factor is a lower bound. The hole is taken from its band's edge, though by this method it first traps itself in this crystal, by 0.35 eV, which would lower the zero-phonon line by as much. In our tests of an earlier version of this method in GaN, emission peaks were 0.15 to 0.9 eV too low, or 4 to 26% of its gap.", "These further numbers aren't settled. A state at a charge of −1 isn't counted, since this method can't put a further, loosely held electron on the same footing as the trapped first one. If it is counted, then by r²SCAN's own states, at +1, 0 and −1, without the trapped one, (+1/−1) lies 0.25 eV below the conduction-band bottom.", "By this method an electron also traps itself in the perfect crystal, by 0.17 eV, so no more than the rest of its depth binds it to the defect.", "O₂ is taken as no richer than at 1000 K and 1 bar, and all else is at 0 K. With the Fermi level less than 3.25 eV above the valence-band top its energy is below zero, so it would form until it had pushed the Fermi level back.", "HSE06 often makes so wide a gap too narrow, by a few tenths of an eV or, in the widest, by over 2 eV, so levels may lie further from one edge or both than is given, and one just inside the true gap may be missed. The edges' error also passes into the formation energies of charged states, and of those with a shallow or localised carrier.", "The chemical potentials rest on energies at 0 K in r²SCAN, by our DFT code, of the elements, the host and any competing phases, each relaxed within its symmetry and searched for lower magnetic states in small cells. Those phases were picked from lists of known and predicted crystals by earlier calculations and learned potentials' estimates, so one may have been missed. Unmeasured cells that seem to be only the host with a little of the guest weren't counted.", "The potentials depend on a compound of which our lists have no measured structure. If it isn't really so stable, the defect would usually cost less."], "on HSE06": ["Our DFT code then relaxed the perfect cell and four of the defect's structures in HSE06, on the same lattice. The perfect cell's atoms moved by up to 0.02 Å, which gained 0.10 eV, and the defect's structures were given the same moves beforehand. The valence-band top and the gap of 5.45 eV are HSE06's by our DFT code for the crystal's own cell, whose atoms were relaxed likewise, but on a k-mesh and with its symmetry kept. That widened the gap by 0.07 eV.", "A charge more negative than 0 would be unusual for this defect, and isn't counted.", "At each structure's end our DFT code searched for a lower electronic state, with the net spin free. The atoms were held in that search, so it can miss a state that is lower only once they have moved. For the states that count it found none more than 0.03 eV lower.", "With r²SCAN, VASP also relaxed the states that are stable or nearly so in a larger supercell, of 144 atoms whose images lie 12.4 Å apart, and corrected them likewise. That changed their energies by −0.02 eV at +1 and +0.01 eV at 0. HSE06 wasn't run in that cell, and its energies at those charges are given the same changes. Any other charge takes the change of the nearest one that was repeated without a trapped carrier. Where its own electron is spread and not trapped, that state takes the change of the one without it.", "As the Fermi level rises through the gap, the defect's charge seems to go from +1 to 0, then −1. (+1/0) lies 5.16 eV above the valence-band top and 0.29 eV below the conduction-band bottom. (0/−1) isn't settled, and came out 5.31 eV above the valence-band top and 0.14 eV below the conduction-band bottom.", "Counting from the valence-band top, the study from r²SCAN's energies, in HSE06's gap of 5.38 eV on r²SCAN's structure, has (+1/0) at 4.88 eV. That study's energy at a charge of 0 isn't plain r²SCAN's, whose self-interaction tends to spread a carrier. The trapped electron's energy is taken from its orbital, as calculated in the same structure without that carrier.", "At a charge of +1, it has 5 O at 1.82 to 2.13 Å. At a charge of 0, with one unpaired electron and 47% of the atoms' spin on one Zr, it has 5 O at 1.84 to 2.24 Å. At a charge of −1, it has 4 O at 1.83 to 2.00 Å.", "The defect's own relaxation in HSE06 gained 0.01 eV at +1, 0.02 eV at 0 and 0.23 eV at −1. With self-interaction taken out, the study in r²SCAN traps an electron 0.50 eV from the conduction-band bottom, at a charge of 0. Methods can differ by half an eV or more on such a carrier, even on one structure.", "At a charge of 0 the defect can capture a hole from the valence-band top, which frees 5.16 eV. The atoms then rearrange, by 10.4 amu^½ Å in mass-weighted distance, and give 0.91 eV to phonons, so the emission peaks at 4.25 eV. Of that relaxation, 0.31 eV is the correction for the cell's size, mostly for the ions' polarisation beyond it. The motion and its forces are only those within the cell. An atom moves by 1.5 Å or more, even to the nearest copy of the final structure. Any error in HSE06's gap passes into these energies. One pair of parabolas doesn't describe so long a move, so the phonons' energy, the Huang–Rhys factor and the barrier can't be trusted. This hybrid's light, as it's calculated here, wasn't checked against measurement.", "At a charge of −1 the defect has more electrons than its kind usually holds. The extra electrons may be trapped on the host's atoms beside it, and no run shows whether they would be lower if trapped far away.", "No starting structure put a second electron into the first one's distortion, so a state with two may lie lower than any here, which would deepen its level or add one.", "HSE06 often makes so wide a gap too narrow, by a few tenths of an eV or, in the widest, by over 2 eV, so levels may lie further from one edge or both than is given, and one just inside the true gap may be missed."], "on DD-RSH-CAM": ["Our DFT code then relaxed the perfect cell and four of the defect's structures in DD-RSH-CAM, on the same lattice. The perfect cell's atoms moved by up to 0.06 Å, which gained 0.20 eV, and the defect's structures were given the same moves beforehand. The valence-band top and the gap of 6.53 eV are DD-RSH-CAM's by our DFT code for the crystal's own cell, whose atoms were relaxed likewise, but on a k-mesh and with its symmetry kept. That widened the gap by 0.14 eV. DD-RSH-CAM's share of exact exchange falls from 100% at short range to 21% at long range, which is the inverse of the crystal's electronic permittivity, and is half way between at 0.3 Å. Where a band edge is made of d levels whose shell isn't full, DD-RSH-CAM's gap can be far too wide: by 1 to 3 eV in the monoxides from MnO to NiO (Liu et al., 2020, J. Phys.: Condens. Matter 32, 015502). In our tests it is 0.7 eV too wide in TiO₂, whose shell is empty, and in LiCoO₂, whose cobalt has no moment, it is 6.5 eV where HSE06 gives 4.2.", "A charge more negative than 0 would be unusual for this defect, and isn't counted.", "At each structure's end our DFT code searched for a lower electronic state, with the net spin free. The atoms were held in that search, so it can miss a state that is lower only once they have moved. For the states that count it found none more than 0.03 eV lower.", "With r²SCAN, VASP also relaxed the states that are stable or nearly so in a larger supercell, of 144 atoms whose images lie 12.4 Å apart, and corrected them likewise. That changed their energies by −0.02 eV at +1 and +0.01 eV at 0. DD-RSH-CAM wasn't run in that cell, and its energies at those charges are given the same changes. Any other charge takes the change of the nearest one that was repeated without a trapped carrier. Where its own electron is spread and not trapped, that state takes the change of the one without it.", "As the Fermi level rises through the gap, the defect's charge seems to go from +1 to 0, then −1. (+1/0) lies 5.89 eV above the valence-band top and 0.63 eV below the conduction-band bottom. (0/−1) isn't settled, and came out 6.03 eV above the valence-band top and 0.50 eV below the conduction-band bottom.", "Counting from the valence-band top, the study from r²SCAN's energies, in HSE06's gap of 5.4 eV, has (+1/0) at 4.88 eV. That puts (+1/0) 0.50 eV below HSE06's conduction-band bottom. That study's energy at a charge of 0 isn't plain r²SCAN's, whose self-interaction tends to spread a carrier. The trapped electron's energy is taken from its orbital, as calculated in the same structure without that carrier.", "At a charge of +1, it has 5 O at 1.78 to 2.14 Å. At a charge of 0, with one unpaired electron and 52% of the atoms' spin on one Zr, it has 4 O at 1.82 to 2.03 Å. At a charge of −1, it has 4 O at 1.82 to 2.02 Å.", "The defect's own relaxation in DD-RSH-CAM gained 0.01 eV at +1, 0.05 eV at 0 and 0.31 eV at −1. With self-interaction taken out, the study in r²SCAN traps an electron 0.50 eV from the conduction-band bottom, at a charge of 0. Methods can differ by half an eV or more on such a carrier, even on one structure.", "At a charge of 0 the defect can capture a hole from the valence-band top, which frees 5.89 eV. The atoms then rearrange, by 10.4 amu^½ Å in mass-weighted distance, and give 0.99 eV to phonons, so the emission peaks at 4.90 eV. Of that relaxation, 0.32 eV is the correction for the cell's size, mostly for the ions' polarisation beyond it. The motion and its forces are only those within the cell. An atom moves by 1.5 Å or more, even to the nearest copy of the final structure. Any error in DD-RSH-CAM's gap passes into these energies. One pair of parabolas doesn't describe so long a move, so the phonons' energy, the Huang–Rhys factor and the barrier can't be trusted. This hybrid's light, as it's calculated here, wasn't checked against measurement.", "At a charge of −1 the defect has more electrons than its kind usually holds. The extra electrons may be trapped on the host's atoms beside it, and no run shows whether they would be lower if trapped far away.", "No starting structure put a second electron into the first one's distortion, so a state with two may lie lower than any here, which would deepen its level or add one."]}, "run_times": ["HSE06 single point, with a search for lower states, in our DFT code, 2 runs (72 to 73 atoms): 470 to 932 s each on 8 vCPUs (Intel Xeon).", "HSE06 relaxation, with a search for lower states, in our DFT code, 6 runs (72 to 73 atoms): 815 to 1,777 s each on 8 vCPUs (AMD EPYC, Intel Xeon).", "HSE06 band edges of the host in our DFT code (12 atoms): 26 s on 16 vCPUs (AMD EPYC).", "HSE06 relaxation of the host's own cell in our DFT code (12 atoms): 180 s on 8 vCPUs (Intel Xeon).", "HSE06 band edges of the host in our DFT code (12 atoms): 40 s on 8 vCPUs (AMD EPYC).", "DD-RSH-CAM single point, with a search for lower states, in our DFT code, 2 runs (72 to 73 atoms): 768 to 788 s each on 8 vCPUs (AMD EPYC, Intel Xeon).", "DD-RSH-CAM relaxation, with a search for lower states, in our DFT code, 6 runs (72 to 73 atoms): 841 to 3,121 s each on 8 vCPUs (AMD EPYC, Intel Xeon).", "DD-RSH-CAM band edges of the host in our DFT code (12 atoms): 32 s on 16 vCPUs (AMD EPYC).", "DD-RSH-CAM relaxation of the host's own cell in our DFT code (12 atoms): 278 s on 8 vCPUs (Intel Xeon).", "DD-RSH-CAM band edges of the host in our DFT code (12 atoms): 132 s on 8 vCPUs (AMD EPYC).", "HSE06 single point of a reference in our DFT code (1 atoms): 10 s on 8 vCPUs (AMD EPYC).", "r²SCAN single point, with a search for lower states, in our DFT code, 3 runs (72 to 73 atoms): 73 to 114 s each on 8 vCPUs (AMD EPYC, Intel Xeon).", "r²SCAN single point of a reference in our DFT code (1 atoms): 3 s on 8 vCPUs (AMD EPYC)."]}